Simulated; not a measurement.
{"formula": "Fe3Co2Ni3", "space_group": "Immm", "property": "Bader charges", "method": {"name": "r²SCAN, with Bader's analysis of the density", "program": "our DFT code", "known_error": "In our tests on over 100 crystals, our DFT code's and VASP's mean charges of an element differed by 0.01 e in the median, and by about 0.3 e at most, in perchlorates, where our DFT code's match a calculation with all the electrons."}, "notes": ["A Bader charge is not an oxidation state: in a salt it's usually smaller, and in an alloy it also counts how the atoms share the space.", "Our own script averages the atoms' charges, and gives any maximum of the density on a bond between two like atoms of a non-metal or metalloid to those atoms.", "Electrons between the atoms, as in an electride, count as an atom's unless the density has a maximum there.", "The remaining notes are on the crystal's structure and ground state.", "r²SCAN puts the magnetic metals Cr, Fe and Co too low in energy beside many of their compounds, so one that has been made can seem unstable, most of all where that element is among its competing phases.", "r²SCAN can give a metal moments that are too large, or that the real one lacks, and can choose the wrong order."], "structure": {"cell": {"a": 3.489, "b": 3.56, "c": 14.267}, "sites": [["Fe", "2a", 0, 0, 0], ["Fe", "4j", 0.5, 0, 0.1262], ["Co", "4i", 0, 0, 0.248], ["Ni", "2c", 0.5, 0.5, 0], ["Ni", "4j", 0.5, 0, 0.3738]], "relaxed_in": "r²SCAN", "starting_structure": "a calculated one from the Alexandria database"}, "values": {"mean_charges_e": {"Fe": 0.32, "Co": -0.03, "Ni": -0.3}, "mean_basin_volumes_Å3": {"Fe": 10.6, "Co": 11.1, "Ni": 11.5}}, "ground_state": {"method": "r²SCAN", "program": "our DFT code", "energy_above_hull_meV_per_atom": 116, "magnetic_order": "ferromagnetic"}, "run_times": {"this_property": ["Our DFT code, r²SCAN single point with Bader charges (8 atoms, 1,125 k-points, spin-polarised): 51 s on 16 vCPUs (AMD EPYC)."]}}